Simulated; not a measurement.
{"formula": "Rb3Ca2PbF9", "space_group": "P-3m1", "property": "relaxed structure and formation energy", "method": {"name": "r²SCAN", "program": "dft", "known_error": "On oxides and halides in our tests, it missed measured formation enthalpies by 0.07 eV per atom and volumes by 1% on average. Its competing phases and elements may have used any of our builds. Put on one zero, their energies agreed within 0.13 meV per atom in nine of ten, but about one magnetic run in fifty ended in another state."}, "notes": ["A learned potential took the relaxation's first steps, and DFT finished it. No distortion of lower symmetry was looked for, except any that an order of spins or orbitals brings, so the crystal may be unstable against one.", "The values with spin–orbit coupling rest on a further run, with no atom moved. All the others leave it out. In our tests on four compounds of Pb, formation energies lay 0.12 eV per atom below measured enthalpies on average without the coupling, and 0.03 below with it.", "The hull is built from a list of measured and predicted phases of these elements, in the same method. Most of those were relaxed by a learned potential and then loosely by DFT, which in a few left the potential's cell as it was.", "Without spin–orbit coupling, which lowers free atoms of Tl, Pb, Bi and Po, the cohesive energy is too high.", "A label such as Rb1 counts that element's sites, in the structure's order.", "The formation energy is relative to bcc Rb, fcc Ca, fcc Pb and F₂ molecules.", "Our list of phases has no other structure of this formula, so none was compared.", "Without spin–orbit coupling, the gap in r²SCAN of a halide of Tl or Pb is typically about 10% too narrow.", "With spin–orbit coupling a gap in r²SCAN is usually too narrow, so it needn't be nearer the real one than the gap without."], "structure": {"cell": {"a": 6.437, "c": 7.945}, "sites": [["Rb", "1a", 0, 0, 0], ["Rb", "2d", "1/3", "2/3", 0.3292], ["Ca", "2d", "1/3", "2/3", 0.8446], ["Pb", "1b", 0, 0, 0.5], ["F", "3e", 0.5, 0, 0], ["F", "6i", 0.1728, 0.8272, 0.6798]], "relaxed_in": "r²SCAN", "before_relaxation": {"source": "a calculated one from the Alexandria database", "space_group": "P-3m1", "cell": {"a": 6.534, "c": 8.042}, "sites": [["Rb", "1a", 0, 0, 0], ["Rb", "2d", "1/3", "2/3", 0.3297], ["Ca", "2d", "1/3", "2/3", 0.844], ["Pb", "1b", 0, 0, 0.5], ["F", "3e", 0.5, 0, 0], ["F", "6i", 0.1729, 0.8271, 0.6788]]}}, "values": {"formation_energy_eV_per_atom": -3.356, "energy_above_hull_meV_per_atom": 28, "cohesive_energy_eV_per_atom": 4.5, "band_gap_eV": 5.59, "gap_is_direct": false, "least_direct_gap_eV": 5.65, "density_g_per_cm3": 4.16, "volume_Å3_per_atom": 19.01, "magnetic_order": "none", "formation_energy_with_spin_orbit_eV_per_atom": -3.331, "band_gap_with_spin_orbit_eV": 5.02, "least_direct_gap_with_spin_orbit_eV": 5.08, "dimensions_of_bonding": 3, "is_polar": false, "nearest_neighbours_Å": {"Ca–F": 2.22, "Pb–F": 2.4, "Rb–F": 3.19}, "neighbours": {"Rb1": "12 F (6 at 3.19 and 6 at 3.22 Å) [RbF₁₂ cuboctahedron]", "Rb2": "12 F (3 at 3.21, 6 at 3.22 and 3 at 3.31 Å) [RbF₁₂ cuboctahedron]", "Ca": "6 F (3 at 2.22 and 3 at 2.23 Å) [CaF₆ octahedron]", "Pb": "6 F at 2.40 Å [PbF₆ octahedron]", "F1": "2 Ca at 2.23 Å (180° apart) and 4 Rb (2 at 3.21 and 2 at 3.22 Å)", "F2": "1 Ca at 2.22 Å, 1 Pb at 2.40 Å and 4 Rb (1 at 3.19, 2 at 3.22 and 1 at 3.31 Å)"}, "shortest_distances_of_other_pairs_Å": {"Rb–Ca": 3.85, "Rb–Pb": 3.96}, "lowest_mixture_of_other_formulas": [{"formula": "RbCaF3", "space_group": "Pnma", "share_of_atoms": 0.667, "formation_energy_eV_per_atom": -3.722, "structure_is_by_analogy": true}, {"formula": "RbPbF3", "space_group": "Pnma", "share_of_atoms": 0.333, "formation_energy_eV_per_atom": -2.706, "structure_is_by_analogy": true}], "energy_above_that_mixture_meV_per_atom": 28}, "notes_on_the_results": {"notes": ["Through its 6 F, Ca shares corners with 3 Ca (Ca–F–Ca 180°) and 3 Pb. Through its 6 F, Pb shares corners with 6 Ca. That count leaves out Rb.", "No moments survive from a start with parallel spins.", "The band gap is indirect, from H to A. The least direct gap lies at A."]}, "run_times": {"relaxation_and_ground_state": ["The learned potential PET-MAD, first guess at the structure, which DFT may not use (15 atoms): 14 s on 4 vCPUs (AMD EPYC).", "r²SCAN single point, 3 runs (15 atoms): from 7 s (36 k-points, spin-polarised) to 16 s (144 k-points) on 4 vCPUs, summing to 36 s.", "r²SCAN relaxation (15 atoms, 36 k-points, 4 steps): 19 s on 4 vCPUs (Intel Xeon).", "r²SCAN single point with band energies (15 atoms, 36 k-points, bands at 52 k-points): 8 s on 16 vCPUs (Intel Xeon).", "r²SCAN single point with band energies, 2 runs (15 atoms, 36 k-points): 12 s (bands at 7 k-points) and 18 s (bands at 31 k-points) on 4 vCPUs (Intel Xeon).", "r²SCAN+SOC single point with band energies, 2 runs (15 atoms, 18 k-points): 9 s (with a search for the band edges over many further k-points) and 15 s (bands at 11 k-points) on 16 vCPUs (Intel Xeon).", "Together these used 15 vCPU-minutes."]}}